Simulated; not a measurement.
{"material": "amorphous Zr₆₅Ti₂₂Bi₁₃ oxide", "nominal_atomic_percent": {"Bi": 4.43, "O": 65.93, "Ti": 7.5, "Zr": 22.15}, "how_its_cells_were_made": "The learned potential PET-MAD-S 1.6 cooled 6 melts of about 99 atoms (starting temperature 3500 to 4100 K) at 78 to 240 K/ps, with its pressure corrected to DFT's, to 45% of their starting temperature, and then to 300 K in a few ps. VASP, in r²SCAN+rVV10 without spin, then relaxed each glass's atoms and volume at 0 K. Springs kept the hot anions from pairing. So fast a quench leaves more disorder than a real glass has, and the composition may really crystallise or unmix.", "cell": "Number 6 of 6. One cell's values scatter about the glass's.", "atoms_in_the_cell": {"Bi": 4, "O": 66, "Ti": 8, "Zr": 22}, "structure": {"method": "A learned potential's quench, last relaxed in r²SCAN+rVV10 by our DFT code.", "cubic_cell_side_angstrom": 10.63, "positions_angstrom": {"Bi": [[4.33, 0.84, 1.96], [6.6, 8.53, 7.04], [9.11, 0.74, 5.83], [10.34, 9.66, 9.44]], "O": [[1.19, 7.82, 5.56], [5.34, 4.18, 5.45], [8.49, 4.15, 9.22], [3.16, 2.83, 0.92], [0.87, 2.99, 10.24], [6.38, 2.43, 1.28], [3.26, 6.33, 5.72], [8.9, 2.44, 7.14], [0.95, 2.38, 2.41], [4.89, 6.41, 1.12], [5.74, 1.04, 3.72], [9.07, 7.93, 8.52], [0.21, 3.78, 8.03], [6.48, 6.01, 8.63], [6.3, 1.75, 5.94], [10.62, 1.2, 8.63], [5.84, 7.31, 3.29], [4.77, 4.39, 10.31], [7.09, 7.44, 0.06], [10.29, 3.02, 4.47], [9.28, 2.75, 0.8], [6.15, 3.34, 8.15], [0.89, 6.59, 7.77], [0.54, 10.07, 3.74], [0.53, 5.19, 2.72], [2.83, 3.76, 8.43], [2.28, 5.48, 0.47], [1.36, 4.18, 5.77], [0.85, 1.13, 5.9], [8.75, 5.72, 7.26], [4.43, 9.39, 2.85], [8.51, 7.98, 5.17], [2.19, 8.19, 1.36], [3.07, 1.02, 3.79], [6.33, 10.29, 1.47], [3.15, 6.32, 8.78], [4.58, 8.62, 0.07], [2.8, 1.3, 8.85], [10.39, 9.55, 6.62], [5.15, 1.67, 9.74], [6.08, 6.56, 5.98], [7.9, 10.5, 7.33], [7.4, 5.14, 0.58], [6.2, 9.98, 9.19], [0.03, 0.33, 0.95], [4.78, 0.26, 7.46], [2.93, 4.11, 3.64], [2.98, 9.64, 5.89], [5.9, 9.51, 5.27], [8.03, 7.93, 2.46], [2.68, 0.28, 0.44], [8.19, 2.45, 3.12], [4.6, 8.2, 8.04], [8.31, 5.43, 2.93], [8.5, 10.02, 0.2], [10.29, 8.22, 0.56], [10.59, 7.61, 3.05], [7.89, 4.05, 5.33], [10.16, 5.93, 5.11], [10.41, 5.78, 10.3], [3.19, 6.47, 3.05], [2.19, 9.17, 8.62], [8.36, 10.44, 2.99], [5.59, 4.66, 2.88], [3.14, 2.09, 6.08], [7.87, 1.73, 9.69]], "Ti": [[1.37, 1.63, 0.77], [6.9, 6.32, 1.9], [1.21, 9.81, 5.37], [9.08, 6.9, 3.79], [6.83, 9.27, 0.03], [9.68, 2.64, 9.34], [3.75, 2.8, 9.74], [3.86, 7.97, 1.86]], "Zr": [[6.56, 9.33, 3.4], [6.71, 3.49, 10.19], [6.53, 1.27, 7.96], [6.73, 4.81, 6.86], [3.86, 10.11, 9.23], [9.81, 4.1, 6.21], [1.45, 5.13, 9.16], [1.67, 2.21, 7.56], [1.62, 5.81, 4.55], [9.81, 3.61, 2.59], [4.43, 0.59, 5.45], [7.95, 1.24, 1.37], [4.84, 5.9, 4.53], [6.51, 2.95, 4.19], [4.89, 6.68, 9.68], [1.82, 2.51, 4.39], [0.8, 6.7, 1.28], [3.73, 4.68, 1.74], [8.49, 6.18, 9.5], [9.98, 9.47, 2.19], [2.69, 7.71, 7.24], [9.97, 7.48, 6.67]]}}, "density": {"method": "The volume that VASP's r²SCAN+rVV10 gave after the learned potential's quench.", "known_error": "It was 4% from the measured density (root mean square) in 45 oxide glasses and dense films.", "g_per_cm3": 5.92}, "thermal_conductivity": {"method": "Calculated by the harmonic theory of Allen and Feldman, in r²SCAN+rVV10 without spin, by our plane-wave PAW DFT code. That relaxed the cell's atoms again at its volume, to 0.003 eV/Å, and found its force constants by perturbation theory, at 500 eV and Γ. They were interpolated to 4×4×4 wavevectors, with the long-ranged forces of the Born charges. A mode's diffusivity sums its couplings to the others by the heat flux, and we gave that sum's delta function a Gaussian's standard deviation of 1.1 meV, which is four spacings of the lower half of the modes. The modes have Bose–Einstein statistics, and the structure is frozen at every temperature. Anharmonicity, the long free paths of sound waves, any electrons' heat and a film's interfaces are left out.", "known_error": "It usually reads low, and it failed its check on films. For about 55 bulk oxide glasses at room temperature, it gave a median 0.8 of the measured value, and 0.65 to 1.1 for eight in ten. About a quarter of those were measured as diffusivities, which we multiplied by our own heat capacities. For 19 oxide and nitride films the median was 0.8 too, but that range was 0.5 to 1.6, and it predicted the changes between one laboratory's films no better than assuming none. In–Zn and In–Ga–Zn oxides read 0.45 to 0.75, and no oxide of Hf or Zr could be checked. Other temperatures are nearly unchecked, and the cold values can be much lower still, as Si₃N₄'s was at 100 K.", "cautions": ["Some of these results are doubtful; see the notes after them."], "at_300_k_w_per_m_k": 1.04, "along_x_y_and_z_at_300_k_w_per_m_k": [1.09, 0.981, 1.04], "by_temperature_w_per_m_k": {"100 K": 0.467, "150 K": 0.685, "200 K": 0.845, "250 K": 0.957, "300 K": 1.04, "400 K": 1.13, "500 K": 1.19, "600 K": 1.22}, "notes_on_the_results": {"cautions": ["In this cell, some interpolated modes away from Γ are imaginary, and are left out."]}}, "dielectric_response": {"method": "Perturbation theory in r²SCAN+rVV10 by our DFT code, on a shifted 2×2×2 mesh, with the ions' part from the harmonic modes at Γ. One soft mode can dominate that part in a cell.", "known_error": "These weren't themselves checked against measurements. In 356 oxide cells both constants were a median 2% above those of a method in VASP, whose static constant erred by about 25% against measured oxides. That one was 1.6 to 1.8 times too high for five of nine films with much La or Zr, and only 0.4 to 0.6 of the four highest measured constants, those of Nb₂O₅, SrTa₂O₆, LaLuO₃ and a bismuth borate.", "electronic_dielectric_constant": 5.31, "static_dielectric_constant": 40.3, "mean_born_charges_e": {"Bi": 4.8, "O": -2.65, "Ti": 4.78, "Zr": 5.33}}, "notes_on_the_results": {"remarks": ["1 of the 6 melts showed Bragg peaks at first, and ended amorphous only when cooled again, faster."]}, "run_times": ["r²SCAN+rVV10 relaxation, perturbation theory with a field and Allen–Feldman sums in our DFT code (100 atoms): 608 s on 16 vCPUs (AMD EPYC)."]}